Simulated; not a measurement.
{"formula": "K3AsSe3", "space_group": "P2_13", "property": "refractive index and optical absorption", "method": {"name": "r²SCAN+rVV10 by independent particles, moved to HSE06's gap, without excitons, local fields, phonons or spin–orbit coupling", "program": "dft", "known_error": "In our tests on 54 crystals with direct gaps over 1.2 eV, it missed the refractive index measured below the gap by 3% on average, while Abbe numbers were about a quarter too high, and absorption near the edge was often only half the measured."}, "notes": ["The onsets share the error of HSE06's gap. In our tests on 150 semiconductors to which it gave 1 to 4 eV, HSE06 missed the measured gap by 0.3 eV on average, and was up to about 1 eV too narrow in ionic ones.", "Coordinates of k are in the reciprocal axes of the conventional cell.", "The remaining notes are on the crystal's structure and ground state.", "The gap in r²SCAN+rVV10 is typically 20 to 30% too narrow, by our tests."], "caution": "Some of these results are doubtful; see the notes after them.", "values": {"refractive_index_at_long_wavelengths": 2.09, "electronic_permittivity": 4.36, "refractive_index_at_589_nm": 2.22, "abbe_number": 9.2, "onset_of_direct_absorption_at_1_per_μm_eV": 3.01, "onset_above_band_gap_eV": 0.01, "onset_of_direct_absorption_at_10_per_μm_eV": 3.09, "direct_absorption_at_589_nm_per_μm": 0, "efficiency_of_an_ideal_solar_cell_0.5_μm_thick_by_direct_absorption_percent": 4.4}, "structure": {"cell": {"a": 9.635}, "sites": [["K", "4a", 0.0755, 0.0755, 0.0755], ["K", "4a", 0.3139, 0.3139, 0.3139], ["K", "4a", 0.8188, 0.8188, 0.8188], ["As", "4a", 0.5248, 0.5248, 0.5248], ["Se", "12b", 0.0045, 0.2123, 0.3977]], "relaxed_in": "r²SCAN+rVV10", "starting_structure": "a calculated one from the Materials Project"}, "ground_state": {"method": "r²SCAN+rVV10", "program": "dft", "energy_above_hull_meV_per_atom": 0, "magnetic_order": "none"}, "notes_on_the_results": {"notes": ["Every transition is moved up by 0.58 eV, which makes the least direct gap 3.01 eV, as in HSE06. That is also its band gap, to within 0.02 eV.", "The transition across r²SCAN+rVV10's least direct gap, at a point near k = (0.32, 0, 0), is forbidden or nearly so: its Kane energy 2|p|²/m is under 0.01 eV. The first transition at that point whose mean Kane energy is 1 eV or more lies 1.00 eV higher. But absorption is strong just above that gap, so the transition across the least direct gap doesn't describe the edge.", "Up to 10 eV, the mean ε₂, smoothed by 0.1 eV, has peaks of 3.4 at 3.5 eV, 4.7 at 4.1 eV, 6.9 at 6.5 eV and 8.0 at 7.3 eV.", "Sunlight (AM1.5G) offers 1.9 mA/cm² above the band gap of 3.00 eV, of which a film 500 nm thick on a mirror, with no reflection at its front, absorbs 1.8. With only the radiative loss of a perfect absorber with that gap, a film's efficiency would be 4.4%.", "Spin–orbit coupling, which is left out, narrows the band gap by 0.07 eV, and may move the onsets by as much."]}, "run_times": {"this_property": ["HSE06 single point with band energies (28 atoms, 3×3×3 k-mesh, bands at 4 k-points): 2.8 min on 32 vCPUs (Intel Xeon).", "r²SCAN+rVV10 single point with independent-particle optics (28 atoms, 3×3×3 k-mesh, 334 bands, k·p interpolation between the k-points): 1.7 min on 4 vCPUs (AMD EPYC).", "r²SCAN+rVV10 single point with independent-particle optics (28 atoms, 3×3×3 k-mesh, 1 k-point for the optics, 54 empty bands): 30 s on 16 vCPUs (AMD EPYC).", "Together these used 1.7 vCPU-hours."]}}